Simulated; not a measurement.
{"formula": "Sr2Rh3PtSn4", "space_group": "P-4m2", "property": "electric field gradients and quadrupole couplings", "method": {"name": "r²SCAN", "program": "dft", "known_error": "These runs use's own PAW data, which differ from the ground state's."}, "notes": ["The gradients are for atoms at rest. Vzz is the tensor's principal value of largest size. A coupling is the size of eQVzz/h, for the isotope's tabulated quadrupole moment Q (Stone, IAEA, INDC(NDS)-0833, 2021). A site's number counts its element's sites in the structure's order.", "Spin–orbit coupling is left out, which can move the gradients at and beside Pt and Sn. In our tests it moved some heavy elements' by next to nothing, and Bi's in Bi₂Se₃ by over half.", "We haven't compared a gradient at Pt with measurement, so the known error doesn't cover it."], "caution": "Some of these results are doubtful; see the notes after them.", "values": {"sites": {"Sr": {"Vzz_1e21_V_per_m2": 1.27, "asymmetry": 0.19, "isotope": "87Sr", "quadrupole_coupling_size_MHz": 9.37, "highest_NQR_line_MHz": 1.56}, "Rh1": {"Vzz_1e21_V_per_m2": 3.0, "asymmetry": 0.0}, "Rh2": {"Vzz_1e21_V_per_m2": -1.76, "asymmetry": 0.27}, "Pt": {"Vzz_1e21_V_per_m2": 12.2, "asymmetry": 0.0, "Vzz_axis": "along c"}, "Sn1": {"Vzz_1e21_V_per_m2": -7.85, "asymmetry": 0.0}, "Sn2": {"Vzz_1e21_V_per_m2": -7.87, "asymmetry": 0.0}, "Sn3": {"Vzz_1e21_V_per_m2": -6.22, "asymmetry": 0.36}}}, "structure": {"cell": {"a": 4.616, "c": 10.552}, "sites": [["Sr", "2g", 0, 0.5, 0.2439], ["Rh", "1a", 0, 0, 0], ["Rh", "2g", 0, 0.5, 0.6266], ["Pt", "1b", 0.5, 0.5, 0], ["Sn", "1c", 0.5, 0.5, 0.5], ["Sn", "1d", 0, 0, 0.5], ["Sn", "2g", 0, 0.5, 0.8744]], "relaxed_in": "r²SCAN", "starting_structure": "a calculated one from the Alexandria database"}, "ground_state": {"method": "r²SCAN", "program": "dft", "energy_above_hull_meV_per_atom": 39, "magnetic_order": "none"}, "notes_on_the_results": {"notes": ["By Löwdin's projections in the DFT code, Pt's d orbitals hold 9.10 electrons, and dxy + dx²−y² − (dxz + dyz)/2 − dz² is −0.09, with z along the axis of Vzz. These counts move charge from anions to cations, so they compare only between sites with like neighbours, and to about 0.03 electron. A positive imbalance makes Vzz more positive, but uneven p orbitals, which aren't counted, often outweigh it.", "The gradient at Pt is what is left of large parts that cancel.", "At Sr, Rh1, Rh2, Sn1, Sn2 and Sn3, a coarser mesh of k-points may change the gradient by up to a quarter, or by 0.04 × 10²¹ V/m² where it is small."]}, "run_times": {"this_property": ["r²SCAN single point with electric field gradients (10 atoms, 1,800 k-points): 86 s on 4 vCPUs (Intel Xeon).", "r²SCAN single point with electric field gradients on a coarser k-mesh as a check (10 atoms, 784 k-points): 1.9 min on 4 vCPUs (Intel Xeon).", "r²SCAN single point (10 atoms, 384 k-points): 45 s on 4 vCPUs (AMD EPYC).", "Together these used 16 vCPU-minutes."]}}